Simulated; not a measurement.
{"fragment": "W(CH3)F5", "formula": "WCH3F5", "face": "W(110)", "about": "Part of a network of reactions for the thermal atomic layer deposition of W on itself. The slab was cut from the crystal at rev-vdW-DF2's lattice (a = 3.172 Å), and is 6.7 Å thick, with its lowest 50% of atoms held. In rev-vdW-DF2's tests of this slab with Cl, CO and an adatom, a finer k-mesh than the energies' moved an energy of adsorption by up to 0.04 eV (2.1%), a wider cell (where the site was the same) by 0.010 eV (0.5%), and more held layers by 0.02 eV (0.8%), where the percentages are of those energies' mean size.", "method": "Plane-wave PAW DFT. rev-vdW-DF2 made the structures and vibrations, from starts that learned potentials proposed, and r²SCAN+rVV10, optB88-vdW and RPBE are single points on those structures. optB88-vdW is close kin to rev-vdW-DF2, so their agreement shows little, and RPBE has no dispersion, so it binds large fragments too weakly. A star marks what is adsorbed. Each fragment is alone in its cell on a clean face, where a film that grows is crowded and rough. Energies are electronic, with no zero-point energy unless they say so. The slab is W64, with its lowest 32 atoms held, in a cell of 1.14 nm² by 25 Å, with a dipole correction. Its k-mesh is 3×3 for structures and 3×3 for energies, which are extrapolated from a Gaussian smearing of 0.2 eV. Each energy had a search for lower electronic states. rev-vdW-DF2's also tested for a magnet, and the other methods have spin only where it found one. Free molecules and solids were relaxed in rev-vdW-DF2 too, in cells and meshes of their own, and each method has one cutoff for them and the slab. Atoms count as bonded within 1.22 times the sum of their covalent radii plus 0.1 Å, and hollows of different stacking aren't told apart. Wavenumbers are with the slab held still, so by the reduced mass the stretch of a bond to one of its atoms is too low, by up to about half where that atom is much the lighter.", "search": "The learned potential PET-MAD relaxed 112 starts, which were made by docking it at random sites. It then tried 96 changes to the lowest. Another learned potential relaxed 144 more starts. DFT relaxed 5 of the proposed structures.", "known_errors": ["Against 9 binding energies of H, O and small molecules on Ru, Rh and Ir, derived from measurements, the mean absolute error was 0.33 eV (29% of the mean size) in rev-vdW-DF2, 0.49 (43%) in r²SCAN+rVV10, 0.33 (29%) in optB88-vdW and 0.29 (25%) in RPBE. In rev-vdW-DF2, all of them were too strong. RPBE's error is mostly that of NH₃ and two alkanes, which it binds too weakly or not at all. In rev-vdW-DF2, 7 differences between them of over 0.2 eV (0.61 on average) were 25% off, and 100% had the right sign. So rev-vdW-DF2 missed our pass mark (0.2 eV and 25%, with differences under 50% off and 85% right in sign). Trends between faces are barely tested. No measured case had a halogen, a precursor or a large ligand, or was on Mo or a compound.", "In all 26 whole reactions that were checked against tabulated enthalpies (of metal halides, carbonyls and RuO₄), all four methods put the way from the gaseous precursor to the film too far uphill, by a mean 1.6 to 1.9 eV a molecule (47% to 57% of the mean size). Their spread doesn't show this error, and how it's shared among the steps is unknown.", "A random 75 early fragments were searched again, about three times as hard and from another seed. In rev-vdW-DF2 that found a state over 0.1 eV lower (3% of a mean formation energy) in 6 of them, by at most 0.8 eV. The larger ones among them had had about 50 to 65 starts on PET-MAD, where later ones have 112."], "first_starts_that_became_something_else_on_PET-MAD": {"W(CH3)F4* + F*": 35, "W(CH3)F3* + 2 F*": 28, "WF4* + CH3* + F*": 1, "WF5* + CH3*": 1}, "formation_energy_eV": {"reaction": "W(solid) + CH4(g) + 5 HF(g) → W(CH3)F5* + 3 H2(g)", "rev-vdW-DF2": -3.36, "r²SCAN+rVV10": -4.06, "optB88-vdW": -3.78, "RPBE": -1.38, "range": "2.68 eV, 85% of their mean size (0.70 eV without RPBE)", "signs": "agree"}, "in_rev-vdW-DF2": {"bonded": "W to 4 W; C to 1 W; H to 1 W; F to 1 W (×3)", "bonds_to_the_slab_Å": {"W1–W(s)": [2.61, 3.06, 3.08, 3.33], "C2–W(s)": [2.54], "H3–W(s)": [2.05], "F7–W(s)": [2.06], "F8–W(s)": [2.11], "F10–W(s)": [2.1]}, "own_bonds_Å": {"W1–C2": 2.21, "C2–H3": 1.2, "W1–F6": 1.92, "W1–F7": 2.18, "W1–F8": 2.07, "W1–F9": 1.9, "W1–F10": 2.1}, "bader_charge_e": -1.53, "bader_charges_e": {"W1": 2.14, "C2": -0.47, "F6": -0.6, "F7": -0.68, "F8": -0.67, "F9": -0.61, "F10": -0.68}, "work_function_eV": {"clean": 5.02, "with_it": 5.73}, "d_band_centre_of_the_bonded_atoms_when_clean_eV": 0.0, "largest_move_of_a_slab_atom_Å": 0.11, "wavenumbers_cm-1": "56 60 84 116 136 155 181 204 246 247 267 295 315 356 374 390 408 425 440 510 557 566 600 765 1079 1276 1398 1884 2931 3010", "poses_and_their_eV_above_it_on_the_structures_mesh": [["W to 4 W; C to 1 W; H to 1 W; F to 1 W (×3)", 0.0], ["W to 3 W; F to 1 W; F to 2 W (×2)", 0.19]], "structure_Å": "W1 0.00 0.00 2.33; C2 2.03 0.88 2.26; H3 2.37 1.68 1.45; H4 2.04 1.62 3.07; H5 2.80 0.11 2.43; F6 0.42 -0.57 4.12; F7 1.42 -1.64 2.12; F8 -1.03 -1.79 2.19; F9 -0.22 1.70 3.15; F10 -2.03 0.54 2.19; W(s) 1.72 -1.77 0.09; W(s) 0.82 0.92 0.03; W(s) -1.07 -1.78 0.08; W(s) -1.96 0.84 0.11; W(s) 3.58 0.84 0.03"}, "doubts": ["Some of these results are doubtful; see the notes after them."], "notes_on_the_results": {"doubts": ["In DFT 3 of its 5 starts didn't stay whole, and the lowest of those became W(CH3)F3* + 2 F*, so this minimum may be a high and short-lived one, whose energy is no guide to how strongly the face binds it."]}, "run_times": ["a search for a fragment's poses with the learned potential PET-MAD (74 atoms): 851 s on 16 vCPUs (AMD EPYC).", "relaxations with a learned potential, and not DFT (74 atoms): 40 s on one shared H100.", "rev-vdW-DF2 relaxation of a slab, 6 runs (64 to 74 atoms): 78 to 1,442 s each on 16 vCPUs (AMD EPYC, Intel Xeon).", "rev-vdW-DF2 single point on a slab, with a search for lower electronic states, 3 runs (64 to 74 atoms): 122 to 340 s each on 16 vCPUs (AMD EPYC, Intel Xeon).", "r²SCAN+rVV10 single point on a slab, with a search for lower electronic states, 2 runs (64 to 74 atoms): 151 to 703 s each on 16 vCPUs (AMD EPYC, Intel Xeon).", "optB88-vdW single point on a slab, with a search for lower electronic states, 2 runs (64 to 74 atoms): 45 to 71 s each on 16 vCPUs (AMD EPYC).", "RPBE single point on a slab, with a search for lower electronic states, 2 runs (64 to 74 atoms): 29 to 53 s each on 16 vCPUs (AMD EPYC, Intel Xeon).", "rev-vdW-DF2 force constants of an adsorbate by finite differences in the DFT code, 2 runs (74 atoms): 2,341 to 3,029 s each on 16 vCPUs (Intel Xeon)."]}